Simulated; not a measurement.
{"formula": "La3Ga2Si4", "space_group": "C2/m", "property": "orbital make-up of the electronic states", "method": {"name": "r²SCAN, with Löwdin's projections of the states", "program": "our DFT code", "known_error": "In our tests on 61 crystals, our DFT code and VASP agreed within 0.05 eV on a centre and 1 point on a share nine times in ten, but another choice of orbitals often changes a share by 10 to 60% of itself, and typically moves a centre by 0.1 eV, or by 0.3 for an early metal's d and 0.7 for a metal's p."}, "notes": ["Our DFT code projects the states on free atoms' orbitals, made orthogonal by Löwdin's method, and our own script averages over energy, so counts and shares are approximate.", "A shell's centre is the mean energy of the middle 80% of its filled states, over all its element's atoms, and its marks are the means around their 10% and 90% points. Its count includes its share of the bonds, so a formally empty shell has one too.", "Energies are from the Fermi level, and states are counted down to −12 eV, or −17 for La 5d, Ga 4s, Ga 4p and Si 3p. A shell may have gaps between its marks, so its centre is a mean and needn't be a level. Weight in a distant band can pull a mark far out, and the centre too.", "Densities of states are of both spins, and are converged to about 5%, except beside narrow peaks and in dips. Those at the Fermi level are averaged over about 0.1 eV, so beside a steep edge they take in its tail.", "The rest of the states lies in shells that aren't named, such as most elements' outer s, or in no orbital, as between the atoms. Most metals' empty p shells aren't projected on, so their neighbours' counts and shares take in part of that weight.", "The d shell of La is wide enough to take in part of the neighbours' states, so its weight in the filled states and at the Fermi level can be too high.", "The f shell of La is empty in the free atom, so its count is mixed in from other states, and its weight in the filled states and at the Fermi level depends much on the projection."], "structure": {"cell": {"a": 11.497, "b": 4.164, "c": 8.444, "beta": 95.86}, "sites": [["La", "2a", 0, 0, 0], ["La", "4i", 0.3343, 0, 0.3317], ["Ga", "4i", 0.3735, 0, 0.707], ["Si", "4i", 0.0428, 0, 0.3787], ["Si", "4i", 0.2877, 0, 0.959]], "relaxed_in": "r²SCAN", "starting_structure": "a calculated one from the Alexandria database"}, "values": {"filled_shells": {"La 5d": {"electrons_per_atom": 2.2, "centre_eV": -2.52, "lower_mark_eV": -7.9, "upper_mark_eV": -0.6}, "La 4f": {"electrons_per_atom": 0.2, "centre_eV": -1.63, "lower_mark_eV": -5.5, "upper_mark_eV": -0.1}, "Ga 4s": {"electrons_per_atom": 1.0, "centre_eV": -7.63, "lower_mark_eV": -10.3, "upper_mark_eV": -3.4}, "Ga 4p": {"electrons_per_atom": 2.1, "centre_eV": -3.52, "lower_mark_eV": -8.6, "upper_mark_eV": -1.1}, "Si 3p": {"electrons_per_atom": 2.8, "centre_eV": -3.72, "lower_mark_eV": -7.8, "upper_mark_eV": -1.6}}, "states_at_the_fermi_level_per_eV_per_atom": 0.46, "mean_states_per_eV_per_atom_in_ranges_from_the_fermi_level": {"−1.5 to 0 eV": 0.37, "−0.3 to 0 eV": 0.36, "0 to 0.3 eV": 0.55, "0 to 1.5 eV": 0.64}, "shares_at_the_fermi_level_percent": {"La 5d": 34, "Si 3p": 22, "La 4f": 13, "Ga 4p": 13, "Ga 4s": 4, "the rest": 14}, "states_at_the_fermi_level_per_eV_per_atom_of_its_element": {"La 5d": 0.47, "La 4f": 0.18, "Ga 4s": 0.074, "Ga 4p": 0.27, "Si 3p": 0.23}}, "ground_state": {"method": "r²SCAN", "program": "our DFT code", "energy_above_hull_meV_per_atom": 24, "magnetic_order": "none"}, "notes_on_the_results": {"notes": ["Within 1.5 eV of the Fermi level the density of states, per eV and atom and averaged over about 0.1 eV, is highest (0.97) at the upper end of that range. Within 1.5 eV of the Fermi level it is lowest (0.21) at −0.50 eV."]}, "run_times": {"this_property": ["Our DFT code, r²SCAN single point with density of states (9 atoms, 405 k-points, 2,312-point k-mesh for the density of states): 47 s on 16 vCPUs (AMD EPYC)."]}}